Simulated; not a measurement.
{"film": "amorphous In–Ga–Zn oxide (In:Ga:Zn = 1:2:1)", "defect": "one added H", "method": "Plane-wave PAW DFT in VASP 6.6.1, with the potentials In_d, Ga_d_GW, Zn, O and H, at 450 eV, in a periodic amorphous cell of about 72 metal atoms, made self-consistent at the one k-point (¼, ¼, ¼). Each run begins with a rough one in PBEsol, which in a charged cell gives a BRMIX warning, as it starts from neutral atoms. Every run is a single point at a structure that r²SCAN relaxed in our DFT code, in a cell that a learned potential had quenched. A defect's structure is a minimum from a search about one site. It needn't be the lowest there, nor its charge the stable one. The cell has one defect for about 100 O, and a uniform background cancels any charge. Its O are matched to the perfect film's by the least movement, which also names any vacant site, and a distance from the defect is from the nearest of that site and its H. r²SCAN and LAK are meta-GGAs, and HSE06 is a screened hybrid. A hyperfine coupling, as ESR or ENDOR sees it, is between the cell's one unpaired electron and a nucleus, with the atoms at rest, scalar relativity and no spin–orbit coupling. It has an isotropic (Fermi contact) part and a dipolar one, and its principal values include both. The core's polarisation is included for O, and left out for the metals. The nuclear g-factors are 5.586 for ¹H, −0.758 for ¹⁷O, 1.231 for ¹¹⁵In, 1.344 for ⁶⁹Ga and 0.350 for ⁶⁷Zn, from PySCF's table. An atom's spin is that within its own sphere, so the atoms' spins add up to less than one, and H's small sphere holds only about 37% of a neutral H atom's. The spread is the share of the atoms over which the spin lies, by the participation ratio of their spins' sizes. The pattern's standard deviation is that in field of all the ESR lines together, resolved splittings included, from the couplings of all the cell's In, Ga and H, taken as those isotopes, over all directions, at a g of 2 and in a much greater field. It isn't one line's width, and where one nucleus gives most of it, ESR may see separate lines. In, Ga and Zn count as bonded to O within 2.65, 2.35 and 2.5 Å, and to H within 2.45, 2.2 and 2.25, and H to O within 1.3.", "film's_making": "The film is modelled by 8 cubic, periodic and stoichiometric cells of 171 atoms, with no surface and no hydrogen of their own. A learned potential cooled each from a melt, at 10 K/ps from 1,900 to 700 K, at no pressure. r²SCAN relaxed the cells to zero pressure, though a cube keeps a shear stress of about 1 GPa, and aged them: it put a vacancy (neutral, and +2) or a proton at each O, or a hydride beside each metal atom, relaxed, undid that and relaxed again, and kept any form that was over 0.04 eV lower with no O–O or metal–metal bond. A wider search can still find lower ones. A sputtered or ALD film isn't made so, and its structure may differ.", "known_errors": "Such a form is almost never the stable one, and many sites have none. Of about 2,100, 99% lay over the mean of the two neighbouring charges in HSE06, and a neutral H atom by 1.7 to 3.2 eV. In eight small radicals in r²SCAN, each element's largest principal values were on average within 3% of those of PySCF with all electrons. In another, whose spin lies in a p orbital of O, r²SCAN's isotropic part there was 50% too large, and HSE06's 4%. At a Zn with spin in its d shell, the core's term that is left out can exceed the isotropic coupling. In six defects' cells in r²SCAN, four k-points moved the largest isotropic coupling by at most 3%, though in three the gap closed, so a larger cell, which wasn't tried, might not hold the electron so. LAK's and HSE06's values are at r²SCAN's structure, and would differ at their own. No second code has repeated a film.", "lab_check": "Against the largest principal values at ten nuclei, of interstitial Zn in ZnSe, H in CaF₂, muonium in MgO and the radicals ZnH, GaO and InO, HSE06's median miss was 5%, with eight within 30%, which passes our bars of 15% and three quarters. r²SCAN's was 5%, and LAK's 6%. But the only Ga and In among them, in GaO and InO, were 46 and 68% too small in HSE06, 30 and 44% in r²SCAN, and 10 and 12% in LAK. We found no measured coupling of a vacancy, or in a film.", "series": "Hyperfine couplings: added H atoms in amorphous In–Ga–Zn oxide (In:Ga:Zn = 1:2:1)", "cell": {"name": "cell 2, site 80", "atoms_with_no_defect": "In18 Ga36 Zn18 O99", "side_Å": 12.88, "film's_density_g/cm³": 5.66}, "charge": "0", "hydrogen_is": "H on metal", "atoms_within_4_Å_of_the_defect_or_described_below,_by_their_numbers_in_this_cell,_xyz_in_Å": "H 171: 0.00 0.00 0.00; Zn 66: 1.15 0.88 -1.03; O 131: 1.61 -0.99 -0.93; Ga 40: -1.85 0.99 -0.61; O 151: -1.98 -0.52 -1.59; O 88: -0.46 1.96 -1.71; O 110: -2.50 -0.20 1.12; O 73: -1.57 2.33 0.73; O 80: -0.26 1.04 2.76; O 109: 0.98 -1.89 2.11; O 132: 2.61 0.31 1.59; O 116: 2.06 2.39 -0.06; In 10: -2.15 -2.30 -0.58; In 12: 2.69 -1.66 0.88; Ga 38: 1.22 -2.74 -1.41; Ga 39: -1.88 0.15 2.84; Ga 42: -0.28 2.79 2.07; In 1: 1.35 -0.15 3.23; O 134: -0.54 -3.22 -1.63; Ga 29: -0.58 -2.77 2.48; O 143: -1.35 -3.52 1.02; O 147: 2.37 1.73 -2.65", "about_this_form": ["This form is a minimum in r²SCAN, but not in HSE06. Relaxing it in HSE06 in our DFT code led to another structure, with a move of 1.2 Å and a formation energy about 1.7 eV lower, whose highest electron lies in the conduction band. All values here, HSE06's included, are at r²SCAN's structure."], "electrons": "one fewer than O²⁻, OH⁻, H⁻ and H₂ need, as with a neutral H atom or a hole on O", "energy_over_the_mean_of_the_two_neighbouring_charges'_forms_(at_−1,_the_one_that_was_searched_as_H⁻_on_metal)_in_HSE06_in_dft,_which_is_positive_if_this_form_is_never_the_stable_one_eV": 2.14, "spin's_spread": {"r²SCAN": 0.026, "LAK": 0.026, "HSE06": 0.024}, "atom_with_the_most_spin_in_its_sphere": {"r²SCAN": "H 171", "LAK": "H 171", "HSE06": "H 171"}, "nuclei,_which_are_any_H_and_the_atoms_with_the_most_spin_or_contact_density": [{"nucleus": "¹H of atom 171", "neighbours_(and_how_many_O_each_metal_has)": "Zn at 1.78 Å (4 O), Ga at 2.19 Å (5 O); nearest O at 2.11 and 2.59 Å", "spin_in_s,_p_and_d": {"r²SCAN": "0.255 0.001 0.000", "LAK": "0.255 0.001 0.000", "HSE06": "0.269 0.001 0.000"}, "isotropic_coupling_MHz": {"r²SCAN": 984, "LAK": 975, "HSE06": 1020}, "principal_values_MHz": {"r²SCAN": [981, 986, 986], "LAK": [972, 976, 978], "HSE06": [1017, 1021, 1023]}}, {"nucleus": "¹⁷O of atom 131", "neighbours_(and_how_many_O_each_metal_has)": "Ga at 1.85 Å (4 O), Zn at 1.94 Å (4 O), In at 2.21 Å (6 O); H at 2.11 Å", "from_the_defect_Å": 2.11, "in_the_perfect_film": "Ga at 1.83 Å (4 O), Zn at 1.92 Å (5 O), In at 2.16 Å (6 O)", "moved_from_there_Å": 0.29, "spin_in_s,_p_and_d": {"r²SCAN": "0.010 0.179 0.000", "LAK": "0.010 0.195 0.000", "HSE06": "0.010 0.176 0.000"}, "isotropic_coupling_MHz": {"r²SCAN": -78, "LAK": -87, "HSE06": -74}, "principal_values_MHz": {"r²SCAN": [-44, -44, -147], "LAK": [-51, -52, -157], "HSE06": [-40, -40, -142]}}, {"nucleus": "¹⁷O of atom 88", "neighbours_(and_how_many_O_each_metal_has)": "Ga at 2.02 Å (5 O), Zn at 2.05 Å (4 O), In at 2.14 Å (6 O), Zn at 2.15 Å (5 O)", "from_the_defect_Å": 2.64, "in_the_perfect_film": "Ga at 1.96 Å (5 O), Zn at 2.07 Å (5 O), In at 2.11 Å (6 O), Zn at 2.17 Å (5 O)", "moved_from_there_Å": 0.12, "spin_in_s,_p_and_d": {"r²SCAN": "0.002 0.059 0.000", "LAK": "0.002 0.059 0.000", "HSE06": "0.002 0.057 0.000"}, "isotropic_coupling_MHz": {"r²SCAN": -14.7, "HSE06": -14.7}, "principal_values_MHz": {"r²SCAN": [-3.1, -3.2, -37.9], "LAK": [-6.3, -6.4, -38.9], "HSE06": [-3.3, -3.5, -37.2]}}, {"nucleus": "⁶⁷Zn of atom 66", "neighbours": "O at 1.94, 2.01, 2.05 and 2.19 Å; H at 1.78 Å; nearest metal Ga at 2.90 Å", "from_the_defect_Å": 1.78, "in_the_perfect_film": "O at 1.92, 2.09, 2.15, 2.17 and 2.32 Å; nearest metal Ga at 2.83 Å", "moved_from_there_Å": 0.25, "spin_in_s,_p_and_d": {"r²SCAN": "-0.011 0.005 0.055", "LAK": "-0.012 0.003 0.057", "HSE06": "-0.010 0.008 0.046"}, "isotropic_coupling_MHz": {"r²SCAN": -51.1, "LAK": -52.9, "HSE06": -46.3}, "principal_values_MHz": {"r²SCAN": [-36.8, -52.3, -64.3], "LAK": [-38.2, -54.1, -66.5], "HSE06": [-32.4, -48.3, -58.3]}}, {"nucleus": "¹¹⁵In of atom 12", "neighbours": "O at 2.09, 2.12, 2.16, 2.18, 2.19 and 2.21 Å; nearest metal Ga at 2.92 Å", "from_the_defect_Å": 3.28, "in_the_perfect_film": "O at 2.10, 2.13, 2.16, 2.16, 2.18 and 2.21 Å; nearest metal Ga at 2.88 Å", "moved_from_there_Å": 0.06, "spin_in_s,_p_and_d": {"r²SCAN": "-0.001 -0.001 0.000", "LAK": "-0.002 -0.002 0.000", "HSE06": "-0.001 -0.001 0.000"}, "isotropic_coupling_MHz": {"r²SCAN": -33.9, "LAK": -40.8, "HSE06": -29.8}, "principal_values_MHz": {"r²SCAN": [-32.7, -34.0, -35.0], "LAK": [-39.2, -40.6, -42.7], "HSE06": [-28.8, -29.8, -30.8]}}, {"nucleus": "¹¹⁵In of atom 10", "neighbours": "O at 2.05, 2.13, 2.15, 2.17, 2.23 and 2.63 Å; nearest metal Ga at 3.12 Å", "from_the_defect_Å": 3.2, "in_the_perfect_film": "O at 2.07, 2.17, 2.18, 2.18, 2.27 and 2.52 Å; nearest metal Ga at 3.17 Å", "moved_from_there_Å": 0.32, "spin_in_s,_p_and_d": {"r²SCAN": "-0.001 -0.001 0.000", "LAK": "-0.001 -0.001 0.000", "HSE06": "-0.001 -0.001 0.000"}, "isotropic_coupling_MHz": {"r²SCAN": -20.5, "LAK": -22.5, "HSE06": -18.9}, "principal_values_MHz": {"r²SCAN": [-20.1, -20.3, -21.1], "LAK": [-21.9, -22.1, -23.4], "HSE06": [-18.5, -18.7, -19.4]}}, {"nucleus": "⁶⁹Ga of atom 40", "neighbours": "O at 1.80, 1.90, 1.92, 2.02 and 2.20 Å; H at 2.19 Å; nearest metal In at 2.99 Å", "from_the_defect_Å": 2.19, "in_the_perfect_film": "O at 1.79, 1.86, 1.88, 1.96 and 2.34 Å; nearest metal Zn at 2.83 Å", "moved_from_there_Å": 0.16, "spin_in_s,_p_and_d": {"r²SCAN": "-0.006 -0.003 0.010", "LAK": "-0.006 -0.003 0.010", "HSE06": "-0.006 -0.002 0.010"}, "isotropic_coupling_MHz": {"r²SCAN": -107, "LAK": -107, "HSE06": -108}, "principal_values_MHz": {"r²SCAN": [-98, -109, -113], "LAK": [-98, -110, -114], "HSE06": [-99, -111, -114]}}], "ESR_pattern's_standard_deviation_mT": {"whole": {"r²SCAN": 18.7, "LAK": 18.7, "HSE06": 19.2}, "without_the_nucleus_that_adds_most": {"r²SCAN": 6.3, "LAK": 6.9, "HSE06": 5.9}}, "run_times": ["r²SCAN single point with spin, and hyperfine couplings, in VASP (172 atoms): 1,702 s on 16 vCPUs (Intel Xeon).", "LAK single point with spin, and hyperfine couplings, in VASP (172 atoms): 1,352 s on 16 vCPUs (Intel Xeon).", "HSE06 single point with spin, and hyperfine couplings, in VASP (172 atoms): 4,007 s on 32 vCPUs (AMD EPYC)."]}